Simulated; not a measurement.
{"formula": "WSe2", "space_group": "P6_3/mmc", "property": "surface energy and band edges", "of": {"face": "(0 0 0 1)", "termination": "Se, with W at 1.66 Å beneath it as cut"}, "method": {"name": "r²SCAN+rVV10 on a slab, with HSE06 for the band edges that are marked so", "program": "dft", "known_error": "In our tests on ten faces, ionisation energies were on average 0.4 eV off in HSE06 and 0.8 in r²SCAN, and up to 1.1 and 1.7 too low (MgO), and seven faces' affinities 0.3 and 0.4 eV off on average, and up to 0.9 and 1.2; the surface energy is untested."}, "notes": ["Layers, chains or molecules can stay where the learned potential left them, with forces under the limit, so the outer atoms' moves are unsure.", "The cut breaks no bond between nearest neighbours.", "The slab is bare and stoichiometric. A learned potential (PET-OMat) chose its cut and starting positions, from which r²SCAN+rVV10 relaxed it, with its middle held. A reconstruction may have been missed.", "The values leave out spin–orbit coupling.", "The remaining notes are on the crystal's structure and ground state.", "The gap in r²SCAN+rVV10 is typically 20 to 30% too narrow, by our tests."], "values": {"surface_energy_J_per_m2": 0.19, "cleavage_energy_meV_per_A2": 24.2, "ionisation_energy_eV": 5.03, "electron_affinity_eV": 3.91, "ionisation_energy_hse06_eV": 5.18, "electron_affinity_hse06_eV": 3.68, "gap_at_face_eV": 1.12, "tensile_surface_stress_averaged_over_directions_N_per_m": 0.0, "outer_atoms_move_out_from_slab_middle_A": {"Se": 0.0}}, "measured": ["Measured on WSe2 (P63/mmc): electron affinity 4 eV (n-type).", "Measured: ionisation energy 5.3 eV ((0001) face, photoemission)."], "structure": {"cell": {"a": 3.3, "c": 13.15}, "sites": [["W", "2c", "1/3", "2/3", 0.25], ["Se", "4f", "1/3", "2/3", 0.6233]], "relaxed_in": "r²SCAN+rVV10", "starting_structure": "a measured one from the Crystallography Open Database", "slab": {"atoms": 12, "thickness_A": 26.3, "surface_cell": {"a": 3.3, "b": 3.3, "gamma": 120.0}}}, "ground_state": {"method": "r²SCAN+rVV10", "program": "dft", "energy_above_hull_meV_per_atom": 0, "magnetic_order": "none"}, "run_times": {"this_property": ["The learned potential PET-OMat, first guess at the structure, which DFT may not use (6 atoms): 16 s on 4 vCPUs (AMD EPYC).", "The learned potential PET-OMat, screening and relaxations of candidate slabs (at most 128 atoms, 14 faces): 2.1 min on 16 vCPUs (Intel Xeon).", "r²SCAN+rVV10 relaxation in a fixed cell, 2 runs (25 k-points, cell with vacuum): 17 s (12 atoms, 2 steps) and 59 s (6 atoms, 5 steps) on 4 vCPUs.", "r²SCAN+rVV10 single point, 4 runs: from 4 s (6 atoms, 98 k-points) to 12 s (12 atoms, 49 k-points, cell with vacuum) on 4 vCPUs (AMD EPYC), summing to 26 s.", "r²SCAN+rVV10 single point with band energies, 3 runs: from 4 s (6 atoms, 98 k-points, bands at 1 k-point) to 17 s (12 atoms, 49 k-points, bands at 19 k-points, cell with vacuum) on 4 vCPUs, summing to 30 s.", "HSE06 single point with band energies (6 atoms, 128 k-points, bands at 2 k-points): 38 s on 16 vCPUs (AMD EPYC).", "HSE06 single point (6 atoms, 16 k-points, cell with vacuum): 7 s on 16 vCPUs (AMD EPYC).", "Together these used 55 vCPU-minutes."]}}